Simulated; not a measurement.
{"formula": "Y4GaGeTe2", "space_group": "P2/m", "property": "relaxed structure and formation energy", "method": {"name": "r²SCAN+rVV10", "program": "dft", "known_error": "On compounds with a large volume per atom in our tests, it missed measured formation enthalpies by 0.06 eV per atom and volumes by 1.7% on average. Its competing phases and elements may have used any of our builds. Put on one zero, their energies agreed within 0.13 meV per atom in nine of ten, but about one magnetic run in fifty ended in another state."}, "notes": ["A learned potential took the relaxation's first steps, and DFT finished it. No distortion of lower symmetry was looked for, except any that an order of spins or orbitals brings, so the crystal may be unstable against one.", "The values with spin–orbit coupling rest on a further run, with no atom moved. All the others leave it out.", "The hull is built from a list of measured and predicted phases of these elements, in the same method. Most of those were relaxed by a learned potential and then loosely by DFT, which in a few left the potential's cell as it was.", "In our tests the cohesive energies of 22 transition metals missed by 0.4 eV per atom on average, and a compound carries its elements' errors in proportion.", "The states at the Fermi level are averaged over about 0.1 eV.", "A label such as Y1 counts that element's sites, in the structure's order.", "Our list of phases has no other structure of this formula, so none was compared.", "This is the lowest state found from seven collinear starts."], "structure": {"cell": {"a": 7.259, "b": 4.165, "c": 7.626, "beta": 108.27}, "sites": [["Y", "2m", 0.2609, 0, 0.7771], ["Y", "2n", 0.2452, 0.5, 0.2289], ["Ga", "1a", 0, 0, 0], ["Ge", "1e", 0.5, 0.5, 0], ["Te", "1f", 0, 0.5, 0.5], ["Te", "1g", 0.5, 0, 0.5]], "relaxed_in": "r²SCAN+rVV10", "before_relaxation": {"source": "a calculated one from the Alexandria database", "space_group": "P2/m", "cell": {"a": 7.226, "b": 4.216, "c": 7.681, "beta": 108.57}, "sites": [["Y", "2m", 0.2615, 0, 0.7757], ["Y", "2n", 0.2455, 0.5, 0.2305], ["Ga", "1a", 0, 0, 0], ["Ge", "1e", 0.5, 0.5, 0], ["Te", "1f", 0, 0.5, 0.5], ["Te", "1g", 0.5, 0, 0.5]]}}, "values": {"formation_energy_eV_per_atom": -1.254, "energy_above_hull_meV_per_atom": 84, "cohesive_energy_eV_per_atom": 4.94, "band_gap_eV": 0.0, "states_at_fermi_level_per_eV_per_atom": 0.51, "unenhanced_sommerfeld_coefficient_mJ_per_K2_per_mol_of_atoms": 1.21, "density_g_per_cm3": 5.71, "volume_Å3_per_atom": 27.37, "magnetic_order": "none", "formation_energy_with_spin_orbit_eV_per_atom": -1.251, "band_gap_with_spin_orbit_eV": 0.0, "states_at_fermi_level_with_spin_orbit_per_eV_per_atom": 0.51, "dimensions_of_bonding": 3, "is_polar": false, "nearest_neighbours_Å": {"Y–Ge": 2.9, "Y–Ga": 2.92, "Y–Te": 3.1}, "neighbours": {"Y1": "2 Ge at 2.90 Å, 1 Ga at 2.92 Å and 3 Te (1 at 3.13 and 2 at 3.14 Å)", "Y2": "1 Ge at 2.91 Å, 2 Ga at 2.93 Å and 3 Te (2 at 3.10 and 1 at 3.12 Å)", "Ga": "6 Y (2 at 2.92 and 4 at 2.93 Å) [octahedron]", "Ge": "6 Y (4 at 2.90 and 2 at 2.91 Å) [octahedron]", "Te1": "6 Y (2 at 3.12 and 4 at 3.14 Å) [TeY₆ octahedron, angles 83 to 97°]", "Te2": "6 Y (4 at 3.10 and 2 at 3.13 Å) [TeY₆ octahedron, angles 84 to 96°]"}, "lowest_mixture_of_other_formulas": [{"formula": "Y3GeTe2", "space_group": "C2/m", "share_of_atoms": 0.75, "formation_energy_eV_per_atom": -1.526, "structure_is_by_analogy": true}, {"formula": "YGa", "space_group": "Cmcm", "share_of_atoms": 0.25, "formation_energy_eV_per_atom": -0.773, "structure_is_from": "the Materials Project"}], "energy_above_that_mixture_meV_per_atom": 84}, "notes_on_the_results": {"notes": ["Through its 3 Te, each Y shares edges with 3 Y, and corners with 9 Y (Y–Te–Y 83 to 180°). That count leaves out Ga and Ge.", "The formation energy is relative to hcp Y (ferromagnetic in r²SCAN+rVV10, unlike the real metal; the moments lower that metal by about 40 meV per Y atom), α-Ga, diamond Ge and trigonal Te."]}, "run_times": {"relaxation_and_ground_state": ["The learned potential PET-MAD, first guess at the structure, which DFT may not use (8 atoms): 12 s on 4 vCPUs (AMD EPYC).", "r²SCAN+rVV10 single point, 3 runs (8 atoms): from 9 s (144 k-points, light settings) to 20 s (48 k-points, spin-polarised) on 4 vCPUs (AMD EPYC), summing to 41 s.", "r²SCAN+rVV10 single point, 12 runs: from 6 s (8 atoms, 144 k-points, spin-polarised, light settings) to 48 s (16 atoms, 72 k-points, spin-polarised, light settings) on 16 vCPUs (AMD EPYC), summing to 4.4 min.", "r²SCAN+rVV10 relaxation (8 atoms, 168 k-points, 6 steps): 12 s on 16 vCPUs (AMD EPYC).", "r²SCAN+rVV10 single point with band energies (8 atoms, 200 k-points, bands at 311 k-points): 13 s on 16 vCPUs (AMD EPYC).", "r²SCAN+rVV10 single point with density of states (8 atoms, 96 k-points, 768-point k-mesh for the density of states): 9 s on 16 vCPUs (AMD EPYC).", "r²SCAN+rVV10+SOC single point with density of states (8 atoms, 96 k-points, 768-point k-mesh for the density of states): 29 s on 16 vCPUs (AMD EPYC).", "Together these used 91 vCPU-minutes."]}}